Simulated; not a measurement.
{"formula": "Y3Sc", "space_group": "Cmcm", "property": "magnetic ground state among collinear orders", "method": {"name": "r²SCAN", "program": "dft", "known_error": "On metals with no moment on V to Ni or in an f shell in our tests, it told rightly whether a magnet has a net moment or is an antiferromagnet in 4 of 7, gave moments to 7 of 18 that have no magnetic order, and made weak magnets' moments several times too large. Its competing phases and elements may have used any of our builds. Put on one zero, their energies agreed within 0.13 meV per atom in nine of ten, but about one magnetic run in fifty ended in another state."}, "notes": ["The moments are spins alone, and a site's is that within a sphere whose radius is about 0.4 of its atom's shortest bond.", "A label such as Y1 counts that element's sites, in the structure's order.", "r²SCAN can give a metal moments that are too large, or that the real one lacks, and can choose the wrong order."], "caution": "Some of these results are doubtful; see the notes after them.", "structure": {"cell": {"a": 7.124, "b": 12.324, "c": 5.735}, "sites": [["Y", "4c", 0, 0.083, 0.25], ["Y", "8g", 0.2465, 0.3357, 0.25], ["Sc", "4c", 0, 0.5806, 0.25]], "relaxed_in": "r²SCAN", "starting_structure": "a calculated one from the Alexandria database"}, "values": {"magnetic_order": "ferromagnetic", "kind_of_order_is_decided_in_this_method": true, "net_moment_μB_per_formula_unit": 2.76, "magnetisation_T": 0.26, "site_moments_μB": {"Y1": 0.32, "Y2": 0.37, "Sc": 0.62}, "spin_polarisation_at_fermi_level_percent": -6, "list_of_orders": [{"order": "parallel spins", "energy_meV_per_magnetic_atom": 0}, {"order": "spins opposed in half of the Sc–Sc pairs at 3.49 Å, none of the Sc–Y2 pairs at 3.49 Å, half of the Y1–Y1 pairs at 3.52 Å and half of the Sc–Y1 pairs at 5.04 Å (0.5 μB on Sc)", "energy_meV_per_magnetic_atom": 10.3}, {"order": "spins opposed in none of the Sc–Sc pairs at 3.49 Å, none of the Y1–Y1 pairs at 3.52 Å and all of the Sc–Y1 pairs at 5.04 Å (0.3 μB on only 1/3 of the Y)", "energy_meV_per_magnetic_atom": 14.9}, {"order": "spins opposed in all of the Sc–Sc pairs at 3.49 Å, none of the Sc–Y2 pairs at 3.49 Å, all of the Y1–Y1 pairs at 3.52 Å and all of the Sc–Y1 pairs at 5.04 Å (0.1 μB on Y and 0.2 μB on Sc)", "energy_meV_per_magnetic_atom": 28}]}, "ground_state": {"method": "r²SCAN", "program": "dft", "energy_above_hull_meV_per_atom": 33}, "notes_on_the_results": {"notes": ["By their coarse meshes of k-points, the list's energies can be several meV off.", "The polarisation is averaged over about 0.1 eV, and is negative since it favours the minority spin.", "Another structure of this formula, one built by analogy with a form of Ho₃Sc, in space group P6_3/mmc, lies 10 meV per atom below the crystal.", "This is the lowest state found from 26 collinear starts. The list's distances and energies, per Y or Sc atom, are from rougher runs with fewer k-points, on the structure relaxed from parallel spins. With the two compared states relaxed and with the full k-points, the best other state lies 8.7 meV per Y or Sc atom higher. The list leaves out further states, from +15.7 up."]}}